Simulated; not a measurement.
{"formula": "PdSn4", "space_group": "P4/nbm", "property": "electric field gradients and quadrupole couplings", "method": {"name": "r²SCAN", "program": "our DFT code", "known_error": "In our tests on 74 crystals, 83 quadrupole couplings of various elements lay typically 10% from the measured ones, and within 25% four times in five, though small ones can be far off."}, "notes": ["The gradients are for atoms at rest. Vzz is the tensor's principal value of largest size. A coupling is the size of eQVzz/h, for the isotope's tabulated quadrupole moment Q (Stone, IAEA, INDC(NDS)-0833, 2021).", "Spin–orbit coupling is left out, which can move the gradients at and beside Sn. In our tests it moved some heavy elements' by next to nothing, and Bi's in Bi₂Se₃ by over half.", "The gradient at Pd is what is left of large parts that cancel. In our repeats of gradients over 0.3 × 10²¹ V/m² that passed our other checks, our DFT code's and VASP's sizes differed by over a quarter at 3 of 36 sites of Pd and 12 of 55 of Pt.", "The remaining notes are on the crystal's structure and ground state.", "r²SCAN puts grey tin, the reference for Sn, about 0.1 eV per atom too far below white tin, the metal (against the real difference in Mehl et al., arXiv:2010.07168). So a metal's formation energy can be about 0.1 eV too high for each Sn atom, as our fit to measured intermetallics also finds, with a wide scatter. That changes its energy above the hull only where elemental Sn is a competing phase."], "caution": "Some of these results are doubtful; see the notes after them.", "structure": {"origin_choice": 2, "cell": {"a": 6.379, "c": 5.982}, "sites": [["Pd", "2a", 0.25, 0.25, 0], ["Sn", "8m", 0.0629, 0.9371, 0.2637]], "relaxed_in": "r²SCAN", "starting_structure": "a calculated one from the Alexandria database"}, "values": {"sites": {"Pd": {"Vzz_1e21_V_per_m2": 0.4, "asymmetry": 0.0, "Vzz_axis": "along c", "isotope": "105Pd", "quadrupole_coupling_size_MHz": 6.31, "highest_NQR_line_MHz": 1.89}, "Sn": {"Vzz_1e21_V_per_m2": 7.72, "asymmetry": 0.57}}}, "ground_state": {"method": "r²SCAN", "program": "our DFT code", "energy_above_hull_meV_per_atom": 73, "magnetic_order": "none"}, "notes_on_the_results": {"notes": ["By Löwdin's projections, Pd's d orbitals hold 9.31 electrons, and dxy + dx²−y² − (dxz + dyz)/2 − dz² is −0.03, with z along the axis of Vzz. These counts move charge from anions to cations, so they compare only between sites with like neighbours, and to about 0.03 electron. A positive imbalance makes Vzz more positive, but uneven p orbitals, which aren't counted, often outweigh it.", "At Sn, a coarser mesh of k-points may change the gradient by up to a quarter, or by 0.04 × 10²¹ V/m² where it is small.", "The remaining notes are on the crystal's structure and ground state.", "Another structure of this formula, a measured one (COD 1536196) in space group Ccce, lies 17 meV per atom below the crystal."]}, "run_times": {"this_property": ["Our DFT code, r²SCAN single point with electric field gradients, 2 runs (10 atoms): 13 s (1,620 k-points) and 17 s (768 k-points) on 16 vCPUs.", "Our DFT code, r²SCAN single point (10 atoms, 360 k-points): 35 s on 4 vCPUs (Intel Xeon).", "Together these used 10 vCPU-minutes."]}}